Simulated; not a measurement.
{"formula": "CaFeAuP", "space_group": "P4/nmm", "property": "plasma frequency and Fermi velocity", "method": {"name": "r²SCAN", "program": "The DFT code and BoltzTraP2 26.3.1", "known_error": "In our tests on 28 metals, its plasma frequencies missed the measured ones by 13% in the median and were mostly too high, most of all in the magnets Fe and FeSn, at 1.7 and 2.6 times the measured."}, "notes": ["BoltzTraP2 interpolated the bands from 810 irreducible k-points. The sums over the Fermi surface are at 300 K, without spin–orbit coupling. The plasma frequency is Drude's, unscreened. All electrons are taken to have one mean free path λ, which isn't calculated. Correlations that make electrons heavier are left out.", "These are the figures of the magnetic order that is given, and can change much with that order.", "The remaining notes are on the crystal's structure and ground state.", "r²SCAN puts the magnetic metals Cr, Fe and Co too low in energy beside many of their compounds, so one that has been made can seem unstable, most of all where that element is among its competing phases.", "In square sheets of Fe in tetrahedra, r²SCAN gives moments that are too large, and often a gap. Real crystals with such sheets are mostly metals, with smaller moments or, as in FeSe and LiFeAs, no magnetic order.", "r²SCAN can give a metal moments that are too large, or that the real one lacks, and can choose the wrong order."], "caution": "The crystal's structure or ground state is in some doubt; see the notes after the results.", "values": {"plasma_frequency_eV": 2.79, "rms_fermi_velocity_1e5_m_per_s": 3.78, "resistivity_times_mean_free_path_1e-16_ohm_m2": 27.9, "lowest_plasma_frequency_eV": 1.73, "highest_plasma_frequency_eV": 3.19, "resistivity_times_mean_free_path_along_best_axis_1e-16_ohm_m2": 22.6, "resistivity_times_mean_free_path_along_worst_axis_1e-16_ohm_m2": 52.5}, "structure": {"origin_choice": 2, "cell": {"a": 3.832, "c": 10.195}, "sites": [["Ca", "2c", 0.25, 0.25, 0.259], ["Fe", "2a", 0.75, 0.25, 0], ["Au", "2b", 0.75, 0.25, 0.5], ["P", "2c", 0.25, 0.25, 0.8737]], "relaxed_in": "r²SCAN", "starting_structure": "a calculated one from the Alexandria database"}, "ground_state": {"method": "r²SCAN", "program": "dft", "energy_above_hull_meV_per_atom": 28, "magnetic_order": "antiferromagnetic"}, "notes_on_the_results": {"notes": ["The plasma frequency is 3.19 eV in the ab plane and 1.73 along c, with a root mean square of 2.79. On their own k-mesh, these sums have 0.39 states per eV and atom at the Fermi level.", "The resistivity times λ is 22.6 × 10⁻¹⁶ Ω m² in the ab plane and 52.5 along c, with a harmonic mean of 27.9.", "The remaining notes are on the crystal's structure and ground state.", "In its magnetic order, a distortion strains the crystal by up to 0.7%, which is averaged out in the structure that is given."]}, "run_times": {"this_property": ["r²SCAN single point with band energies, 8 runs (16 atoms, 294 k-points, spin-polarised): from 26 s (bands at 60 k-points) to 98 s (bands at 320 k-points) on 16 vCPUs (AMD EPYC), summing to 8.1 min.", "BoltzTraP2, band interpolation and Boltzmann transport, 4 runs (16 atoms, 16 bands): from 4 s (60 irreducible k-points) to 11 s (810 irreducible k-points) on 4 vCPUs (Intel Xeon), summing to 28 s.", "Together these used 2.2 vCPU-hours."]}}